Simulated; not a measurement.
{"formula": "Li2FeAlO4", "space_group": "Pc", "property": "effective masses", "method": {"name": "r²SCAN+U without spin–orbit coupling or phonons, as the bare bands' conductivity masses, averaged over each edge's carriers at 300 K", "program": "The DFT code and BoltzTraP2 26.3.1"}, "notes": ["A carrier's mass is the harmonic mean over directions.", "The distance to the next band is the least at one k-point, among the states within 0.1 eV of the edge.", "The moments are held in their order, which a real crystal may have lost at 300 K. Another order, even of nearly the same energy, can halve or double a heavy mass.", "Values are capped at 50 mₑ. A heavier mass is only rough, and the interpolation's noise can make it far too light.", "These masses can depend strongly on the U, and with the same U two codes differed by a quarter in one of our tests. Real carriers in such a crystal may hop as small polarons, which are left out.", "The remaining notes are on the crystal's structure and ground state.", "In our tests on oxides, the gap in r²SCAN with a U missed measured ones by 0.5 eV on average, and was about as often too wide as too narrow.", "r²SCAN+U can choose the wrong magnetic order, or give one to a crystal that really has none."], "caution": "Some of these results are doubtful; see the notes after them.", "structure": {"cell": {"a": 4.962, "b": 5.396, "c": 8.034, "beta": 128.07}, "sites": [["Li", "2a", 0, 0.1638, 0], ["Li", "2a", 0.2519, 0.3283, 0.7523], ["Fe", "2a", 0.7453, 0.3334, 0.2489], ["Al", "2a", 0.4957, 0.1678, 0.5018], ["O", "2a", 0.1298, 0.1808, 0.4921], ["O", "2a", 0.3876, 0.3171, 0.2716], ["O", "2a", 0.6096, 0.1443, 0.0105], ["O", "2a", 0.8297, 0.3312, 0.7296]], "relaxed_in": "r²SCAN+U (U = 2.5 eV on Fe)", "starting_structure": "a calculated one from the Alexandria database"}, "values": {"electron_mass_mₑ": "over 50", "electron_masses_by_direction_mₑ": {"along b": "over 50", "at 2° from c": "over 50", "at 2° from the normal to the bc plane": "over 50"}, "electron_density_of_states_mass_mₑ": 42, "effective_density_of_conduction_states_at_300_K_per_cm3": 6.8e+21, "distance_to_the_next_conduction_band_of_its_spin_eV": 0.0, "hole_mass_mₑ": 6.6, "hole_masses_by_direction_mₑ": {"at 4° from c": 3.7, "along b": 7.4, "at 4° from the normal to the bc plane": 23}, "hole_density_of_states_mass_mₑ": 6.7, "effective_density_of_valence_states_at_300_K_per_cm3": 4.3e+20, "distance_to_the_next_valence_band_of_its_spin_eV": 0.02}, "ground_state": {"method": "r²SCAN+U", "program": "dft", "energy_above_hull_meV_per_atom": 34, "magnetic_order": "antiferromagnetic"}, "notes_on_the_results": {"notes": ["Electrons: 150 mₑ along b, 220 at 2° from c and 730 at 2° from the normal to the bc plane, with a harmonic mean of 240. Their density-of-states mass, with all bands and valleys, is 41.8 mₑ. At the edge's own wavevector, the next band of its spin lies 0.01 eV higher. Among the states within 0.1 eV of the edge, that vertical distance falls to zero.", "The magnetic cell is twice as large as the crystal's primitive cell. That folds the bands, so the next band can be the same one, brought from another wavevector."], "on_the_method": {"known_error": "We have no test on magnets or on bands as narrow as its electrons' and holes', whose masses depend strongly on the functional and the U, and whose real carriers often hop as small polarons."}}, "run_times": {"this_property": ["r²SCAN+U single point with band energies, 5 runs (32 atoms, 120 k-points, spin-polarised): from 28 s (bands at 26 k-points) to 2.9 min (bands at 290 k-points) on 16 vCPUs (Intel Xeon), summing to 9.2 min.", "BoltzTraP2, band interpolation and Boltzmann transport (32 atoms, 32 bands, 324 irreducible k-points): 15 s on 4 vCPUs (AMD EPYC).", "Together these used 2.5 vCPU-hours."]}}